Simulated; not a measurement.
{"formula": "Zn2Pd3O8", "space_group": "C2/m", "property": "refractive index and optical absorption", "method": {"name": "r²SCAN by independent particles, moved to HSE06's gap, without excitons, local fields, phonons or spin–orbit coupling", "program": "dft", "known_error": "In our tests on 54 crystals with direct gaps over 1.2 eV, it missed the refractive index measured below the gap by 3% on average, while Abbe numbers were about a quarter too high, and absorption near the edge was often only half the measured."}, "notes": ["If this gap lies between the filled and the empty d levels of Pd, excitations within that shell can absorb light far below it.", "The onsets share the error of HSE06's gap. We have no test on such crystals, and in our tests on nine compounds of Pd, Pt or Ir without moments, none an oxide, fluoride or chloride, HSE06 missed the measured gap by 0.3 eV on average, either way.", "Coordinates of k are in the reciprocal axes of the conventional cell.", "The remaining notes are on the crystal's structure and ground state.", "The gap of an oxide of Zn, Cd, In or tetravalent Sn in r²SCAN is often half the real one."], "values": {"refractive_index_at_long_wavelengths": 2.68, "electronic_permittivity": 7.17, "refractive_index_at_589_nm": 2.93, "refractive_index_at_589_nm_by_polarisation": {"at 3° from a": 2.78, "along b": 2.93, "nearly perpendicular to the ab plane": 3.06}, "birefringence_at_long_wavelengths": 0.227, "birefringence_at_589_nm": 0.283, "abbe_number": null, "onset_of_direct_absorption_at_1_per_μm_eV": 2.7, "onset_above_band_gap_eV": 0.18, "onset_of_direct_absorption_at_10_per_μm_eV": 2.98, "direct_absorption_at_589_nm_per_μm": 0, "efficiency_of_an_ideal_solar_cell_0.5_μm_thick_by_direct_absorption_percent": 8.2}, "structure": {"cell": {"a": 9.688, "b": 5.918, "c": 5.197, "beta": 101.11}, "sites": [["Zn", "4i", 0.3002, 0, 0.9148], ["Pd", "2a", 0, 0, 0], ["Pd", "4h", 0, 0.2513, 0.5], ["O", "4i", 0.1063, 0, 0.3675], ["O", "4i", 0.3905, 0, 0.6129], ["O", "8j", 0.1224, 0.2279, 0.8611]], "relaxed_in": "r²SCAN", "starting_structure": "a calculated one from the Alexandria database"}, "ground_state": {"method": "r²SCAN", "program": "dft", "energy_above_hull_meV_per_atom": 28, "magnetic_order": "none"}, "notes_on_the_results": {"notes": ["Every transition is moved up by 1.26 eV, which makes the least direct gap 2.68 eV, as in HSE06. The band gap in HSE06 is 2.52 eV, and without phonons nothing is absorbed between the two.", "The transition across r²SCAN's least direct gap, at a point near k = (0.64, 0, −0.45), is weak: its Kane energy 2|p|²/m is 0.08 eV, as a mean over polarisations. The first transition at that point whose mean Kane energy is 1 eV or more lies 1.74 eV higher.", "The polarisations' onsets lie close together: their spread, from where one reaches 1 per μm to where all do, is 0.05 eV.", "Up to 10 eV, the mean ε₂, smoothed by 0.1 eV, has a peak of 11 at 4.9 eV.", "The mean index rises by 0.2831 from 656 to 486 nm, for an Abbe number of 6.8, which doesn't count, since the crystal absorbs at or near those wavelengths.", "Sunlight (AM1.5G) offers 6.0 mA/cm² above the band gap of 2.52 eV, of which a film 500 nm thick on a mirror, with no reflection at its front, absorbs 4.0 by direct transitions. With only the radiative loss of a perfect absorber with that gap, a film's efficiency would be 8.2%."]}, "run_times": {"this_property": ["HSE06 single point with band energies (13 atoms, 135 k-points, bands at 12 k-points): 33 s on 16 vCPUs (AMD EPYC).", "r²SCAN single point with independent-particle optics (13 atoms, 135 k-points, 113 bands, k·p interpolation between the k-points): 99 s on 4 vCPUs (AMD EPYC).", "r²SCAN single point with independent-particle optics (13 atoms, 135 k-points, 1 k-point for the optics, 32 empty bands): 17 s on 4 vCPUs (AMD EPYC).", "Together these used 17 vCPU-minutes."]}}